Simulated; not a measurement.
{"formula": "ZnCo2O4", "space_group": "Fd-3m", "property": "the electronic and static permittivities, Born charges and optical vibrations at Γ", "method": {"name": "the dielectric response, starting from the crystal as relaxed in BLYP", "program": "our DFT code", "run_in": "BLYP", "as_run": ["Our DFT code calculated the response to a field and the vibrations at Γ by perturbation theory in BLYP, for the relaxed crystal. The k-mesh may be coarse for the vibrations. It wasn't refined further, since a small error in their forces would change the static permittivity by under 4%."], "by_quantity": ["birefringence: BLYP, of the electrons alone, at long wavelengths; in size", "refractive index: BLYP, of the electrons alone, at long wavelengths"], "in_general": "Perturbation theory gives the electronic permittivity and, except in most magnets, the Born charges. Where it can't take the ground state's functional, another stands in. Harmonic vibrations give the ions' part. Against measurements, r²SCAN's electronic permittivity was typically 5% off (HSE06's 2%), at worst 31% high or 66% low, and the top frequency 3%. Across 120 crystals, r²SCAN's static permittivity was typically 4% off below 20, and 21% above. Our DFT code gives the electrons' response and force constants. A repeat uses VASP. Our own scripts take slopes where runs give only forces or Berry phases, impose symmetry and sum rules, find the modes, and apply Gonze and Lee's formulas.", "caveats": ["In our tests r²SCAN's ε∞ was 7% above measurement in GaAs, but 29% in Cu₂O, whose band edge has d states."]}, "notes": ["Our DFT code calculated the response to a field and the vibrations at Γ by perturbation theory in BLYP, for the relaxed crystal. The k-mesh may be coarse for the vibrations. It wasn't refined further, since a small error in their forces would change the static permittivity by under 4%."], "caution": "Some of these results are doubtful; see the notes after them.", "structure": {"origin_choice": 2, "cell": {"a": 8.247}, "sites": [["Zn", "8a", 0.125, 0.125, 0.125], ["Co", "16d", 0.5, 0.5, 0.5], ["O", "32e", 0.2646, 0.2646, 0.2646]], "relaxed_in": "BLYP", "starting_structure": "a calculated one from the Materials Project"}, "values": {"electronic_permittivity": 9.26, "static_permittivity": 12.5, "refractive_index": 3.043, "birefringence": 0, "lowest_optical_vibration_at_Γ_in_cm⁻¹": 170, "highest_vibration_at_Γ_without_the_longitudinal_shift_in_cm⁻¹": 657, "highest_vibration_at_Γ_with_the_longitudinal_shift_in_cm⁻¹": 657}, "notes_on_the_results": {"notes": ["Electronic permittivity ε∞, with the ions held: 9.26. Well below the gap and above the vibrations, the mean gives a refractive index of 3.043. In BLYP, whose gaps are usually too narrow, the least direct gap is only 0.88 eV, so the index and the figures that follow from it may be too large. In our tests r²SCAN's ε∞ was 7% above measurement in GaAs, but 29% in Cu₂O, whose band edge has d states.", "Born charges in e, as means over directions: Zn +2.30, Co +2.15 (principal values +1.54, +1.54 and +3.36), O −1.65.", "Static permittivity, with the ions free and the cell held: 12.5. Of the 3.26 that the ions add to the mean, 1.80 comes from the vibration at 530 cm⁻¹ (kinetic energy 70% O and 30% Co), 1.00 from that at 187 cm⁻¹ (66% Zn and 25% Co) and 0.27 from that at 594 cm⁻¹ (87% O and 12% Co). The polar vibrations' mean frequency, weighted by what each adds and taken over inverse squares, is 296 cm⁻¹.", "Optical vibrations at Γ, without the longitudinal shift, in cm⁻¹: 170 (×3), 187* (×3), 234 (×3), 344 (×2), 364* (×3), 412 (×3), 440 (×2), 446, 474 (×3), 475 (×3), 492 (×2), 530* (×3), 568 (×3), 594* (×3), 638, 657. Those marked * are infrared-active. The lowest one's kinetic energy is 95% Zn, and the highest one's 100% O. With the field that a long polar wave brings, the polar vibrations reach 614 cm⁻¹ at most, so the highest frequency is still the 657 of one that isn't polar."], "on_the_method": {"caveats": ["In BLYP, whose gaps are usually too narrow, the least direct gap is only 0.88 eV, so the index and the figures that follow from it may be too large."]}}, "run_times": {"this_calculation": ["Our DFT code, BLYP DFPT Γ-point phonons, permittivity and Born charges with their ground state (14 atoms, 6×6×6 k-mesh, further k-points of its own for the field's response): 24 s on 16 vCPUs (AMD EPYC)."]}}